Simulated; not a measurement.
{"formula": "BaZnMoF7", "space_group": "P2_1/c", "property": "refractive index and optical absorption", "method": {"name": "r²SCAN+U by independent particles, moved to HSE06's gap, without excitons, local fields, phonons or spin–orbit coupling", "program": "dft", "known_error": "We have no test on magnets, and in our tests on 54 other crystals with direct gaps over 1.2 eV, it missed the refractive index measured below the gap by 3% on average."}, "notes": ["In a magnet one shift for all transitions is crude, and those within an ion's own shell, which colour many such crystals, are missing.", "The onsets share the error of HSE06's gap. In our one test on a magnet of a 4d or 5d metal HSE06's gap was about 2 eV wider than the measured one, and in 44 magnetic insulators of 3d metals it missed by 0.7 eV on average.", "The remaining notes are on the crystal's structure and ground state.", "The gap in r²SCAN+U may be too narrow, but a U on Mo or W can also open a gap in a crystal that is really a metal.", "r²SCAN+U can choose the wrong magnetic order, or give one to a crystal that really has none."], "caution": "The crystal's structure or ground state is in some doubt; see the notes after the results.", "structure": {"cell": {"a": 5.665, "b": 10.07, "c": 9.752, "beta": 92.71}, "sites": [["Ba", "4e", 0.2383, 0.1768, 0.0049], ["Zn", "4e", 0.1883, 0.6062, 0.8081], ["Mo", "4e", 0.3053, 0.6099, 0.1829], ["F", "4e", 0.0084, 0.7111, 0.2455], ["F", "4e", 0.0995, 0.5409, 0.6282], ["F", "4e", 0.133, 0.0626, 0.6216], ["F", "4e", 0.2418, 0.7, 0.9915], ["F", "4e", 0.3712, 0.0484, 0.3805], ["F", "4e", 0.3971, 0.538, 0.3723], ["F", "4e", 0.477, 0.7169, 0.7461]], "relaxed_in": "r²SCAN+U (U = 2.7 eV on Mo)", "starting_structure": "a calculated one from the Materials Project"}, "values": {"refractive_index_at_long_wavelengths": 1.61, "electronic_permittivity": 2.59, "refractive_index_at_589_nm": 1.62, "refractive_index_at_589_nm_by_polarisation": {"at 38° from a": 1.61, "along b": 1.62, "at 41° from c": 1.63}, "birefringence_at_long_wavelengths": 0.011, "birefringence_at_589_nm": 0.012, "abbe_number": 63, "onset_of_direct_absorption_at_1_per_μm_eV": 5.17, "onset_above_band_gap_eV": 0.63, "onset_of_direct_absorption_at_10_per_μm_eV": 7.53, "direct_absorption_at_589_nm_per_μm": 0, "efficiency_of_an_ideal_solar_cell_0.5_μm_thick_by_direct_absorption_percent": 0.0}, "ground_state": {"method": "r²SCAN+U", "program": "dft", "energy_above_hull_meV_per_atom": 0, "magnetic_order": "antiferromagnetic", "kind_of_order_is_decided_in_this_method": false}, "notes_on_the_results": {"notes": ["Every transition is moved up by 0.05 eV, which makes the least direct gap 4.54 eV, as in HSE06. That is also its band gap, to within 0.02 eV.", "The transition across r²SCAN+U's least direct gap, at Γ, is forbidden or nearly so: its Kane energy 2|p|²/m is under 0.01 eV. The first transition at that point whose mean Kane energy is 1 eV or more lies 2.63 eV higher.", "Direct absorption that is under 1 per μm, but can still matter in a thick piece, begins at the least direct gap of 4.54 eV.", "Some polarisation reaches 1 per μm at 5.11 eV, and at 5.27 eV all of them do, a spread of 0.16 eV. The first polarisation lies at 30° from c and the last at 35° from a, 88° apart. In between, the strongest absorption falls back to 1.7 per μm, at 5.27 eV.", "Up to 12 eV, the mean ε₂, smoothed by 0.1 eV, has peaks of 3.0 at 9.2 eV and 2.7 at 10.6 eV.", "The remaining notes are on the crystal's structure and ground state.", "The magnetic order is undecided, since the lowest states are too close to rank with confidence.", "The gap depends on the order: in r²SCAN+U and on the same k-points, another state, with a net moment of 1.5 μB per formula unit, has a gap that is 0.10 eV narrower."]}, "run_times": {"this_property": ["HSE06 single point with band energies (40 atoms, 12 k-points, bands at 6 k-points, spin-polarised): 87 s on 32 vCPUs (AMD EPYC).", "PBEsol+U single point (40 atoms, 4 k-points, spin-polarised): 18 s on 4 vCPUs (AMD EPYC).", "HSE06 single point (40 atoms, 12 k-points, spin-polarised): 76 s on 16 vCPUs (AMD EPYC).", "r²SCAN+U single point with independent-particle optics (40 atoms, 72 k-points, 36-point k-mesh for the optics, 329 bands, k·p interpolation between the k-points, spin-polarised): 4.0 min on 16 vCPUs (AMD EPYC).", "r²SCAN+U single point with independent-particle optics (40 atoms, 72 k-points, 1 k-point for the optics, 109 empty bands, spin-polarised): 3.3 min on 16 vCPUs (AMD EPYC).", "Together these used 3.1 vCPU-hours."]}}